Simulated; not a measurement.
{"formula": "BeMnSi2O6", "space_group": "C2/c", "property": "magnetic ordering temperature, exchange couplings and magnons", "method": {"name": "r²SCAN+U (U = 1.7 eV on Mn) fit to collinear orders' energies, with a classical Monte Carlo", "program": "The DFT code and UppASD 6.0.2", "known_error": "On oxides and fluorides with a U it was mostly too low, and came within a quarter of the measured ordering temperature for 7 of 9 in our first test but only 1 of 11 in a second, where it gave 0.1 to 2 times the measured one, and it was far too high for a ferromagnetic iodide."}, "notes": ["The couplings are from the energies of collinear orders, with the relaxed crystal held. 15 runs were made, in cells of up to 40 atoms. The k-meshes have 24 to 45 points.", "The magnons are from linear spin-wave theory without anisotropy.", "The Curie–Weiss temperature is much rougher than an ordering temperature, and can have the wrong sign where couplings compete.", "A coupling's neighbours are the number of such pairs that an atom of its first site has, on average.", "With the same couplings, quantum spins S would have mean-field and Curie–Weiss temperatures (S + 1)/S times as large as these classical ones.", "With a U the couplings and magnons may still be too strong. Classical spins order too low, which can hide that in the temperature.", "The remaining notes are on the crystal's structure and ground state.", "In our tests on oxides of divalent Mn or Ni, the gap in r²SCAN with a U was mostly too narrow, by up to 1.8 eV.", "r²SCAN+U can choose the wrong magnetic order, or give one to a crystal that really has none."], "structure": {"cell": {"a": 9.617, "b": 9.355, "c": 5.253, "beta": 113.98}, "sites": [["Be", "4e", 0, 0.2004, 0.25], ["Mn", "4e", 0, 0.8763, 0.25], ["Si", "8f", 0.1942, 0.4143, 0.6792], ["O", "8f", 0.0998, 0.2704, 0.5529], ["O", "8f", 0.1197, 0.0965, 0.1821], ["O", "8f", 0.1523, 0.4656, 0.9362]], "relaxed_in": "r²SCAN+U (U = 1.7 eV on Mn)", "starting_structure": "a calculated one from the Alexandria database"}, "values": {"neel_temperature_K": 5.8, "mean_field_temperature_K": 11, "curie_weiss_temperature_K": 6.1, "model_keeps_the_order": true, "magnon_bandwidth_meV": 2.1, "fastest_magnon_speed_km_per_s": 0.19, "slowest_magnon_speed_km_per_s": 0.16, "mean_spins_with_what_they_induce_μB": {"Mn": 5.0}, "chief_couplings": [{"pair": "Mn–Mn", "distance_Å": 3.5, "neighbours": 2, "spins": "parallel", "J_meV": 1.13}, {"pair": "Mn–Mn", "distance_Å": 5.03, "neighbours": 2, "spins": "opposed", "J_meV": -0.31}, {"pair": "Mn–Mn", "distance_Å": 5.25, "neighbours": 2, "spins": "parallel", "J_meV": -0.03}, {"pair": "Mn–Mn", "distance_Å": 6.71, "neighbours": 4, "spins": "opposed", "J_meV": 0.01}, {"pair": "Mn–Mn", "distance_Å": 6.77, "neighbours": 2, "spins": "opposed", "J_meV": -0.02}, {"pair": "Mn–Mn", "distance_Å": 7.22, "neighbours": 4, "spins": "opposed", "J_meV": 0.0}]}, "ground_state": {"method": "r²SCAN+U", "program": "dft", "energy_above_hull_meV_per_atom": 18, "magnetic_order": "antiferromagnetic"}, "notes_on_the_results": {"notes": ["They are fitted to E = −Σ J e·e over pairs of unit vectors, so a positive J favours parallel spins. There are 6 couplings, out to 7.2 Å, which take in those of longer bonds. The fit misses the energies by 0.00 meV per spin, where those energies span 2.9 meV per spin.", "All of one atom's couplings add up to: Mn +2.84 meV. In such a sum each counts as positive where it favours this order. In the model, parallel spins lie 0.63 meV per spin above this order, with the structure held.", "In the model this order is stable against every small turn, so no spiral, canting or other order lies lower."]}, "run_times": {"this_property": ["r²SCAN+U single point, 13 runs (40 atoms, spin-polarised): from 12 s (24 k-points) to 46 s (30 k-points) on 16 vCPUs (Intel Xeon), summing to 4.5 min.", "r²SCAN+U single point, 2 runs (20 atoms, 45 k-points, spin-polarised): 14 to 34 s each on 4 vCPUs (Intel Xeon).", "UppASD, classical Heisenberg Monte Carlo temperature scan with the model's ground state and spin waves (4 spins and 32 couplings per cell, supercells of some thousands of spins): 14 s on 16 vCPUs (Intel Xeon).", "Together these used 79 vCPU-minutes."]}}